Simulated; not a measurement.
{"formula": "Cr5Si3", "space_group": "I4/mcm", "property": "Bader charges", "method": {"name": "r²SCAN, with Bader's analysis of the density", "program": "our DFT code", "known_error": "In our tests on over 100 crystals, our DFT code's and VASP's mean charges of an element differed by 0.01 e in the median, and by about 0.3 e at most, in perchlorates, where our DFT code's match a calculation with all the electrons."}, "notes": ["Sites are numbered by element in the order of the structure's list, and are given only where an element's atoms differ by 0.05 e or more.", "A range is over the atoms of one site, which the magnetic order or its distortion makes unlike.", "A Bader charge is not an oxidation state: in a salt it's usually smaller, and in an alloy it also counts how the atoms share the space.", "Our own script averages the atoms' charges, and gives any maximum of the density on a bond between two like atoms of a non-metal or metalloid to those atoms.", "Electrons between the atoms, as in an electride, count as an atom's unless the density has a maximum there.", "The remaining notes are on the crystal's structure and ground state.", "A real form can lie above another if it is made at high pressure or temperature. DFT can also misrank two forms, as r²SCAN puts rutile above anatase, and hcp Co above bcc.", "r²SCAN puts the magnetic metals Cr, Fe and Co too low in energy beside many of their compounds, so one that has been made can seem unstable, most of all where that element is among its competing phases.", "r²SCAN can give a metal moments that are too large, or that the real one lacks, and can choose the wrong order."], "caution": "The crystal's structure or ground state is in some doubt; see the notes after the results.", "structure": {"cell": {"a": 9.171, "c": 4.637}, "sites": [["Cr", "4b", 0, 0.5, 0.25], ["Cr", "16k", 0.078, 0.2262, 0], ["Si", "4a", 0, 0, 0.25], ["Si", "8h", 0.1647, 0.6647, 0]], "relaxed_in": "r²SCAN", "starting_structure": "a measured one from the Crystallography Open Database"}, "values": {"mean_charges_e": {"Cr": 0.49, "Si": -0.82}, "charges_of_unlike_sites_e": {"Cr1": 0.34, "Cr2": {"from": 0.49, "to": 0.57}, "Si1": -0.78, "Si2": -0.83}, "mean_basin_volumes_Å3": {"Cr": 10.7, "Si": 14.8}}, "ground_state": {"method": "r²SCAN", "program": "our DFT code", "energy_above_hull_meV_per_atom": 26, "magnetic_order": "antiferromagnetic"}, "notes_on_the_results": {"notes": ["The remaining notes are on the crystal's structure and ground state.", "The crystal lies 26 meV per atom above another structure of this formula, one built by analogy with a form of Mn₅Si₃, in space group P6_3/mcm.", "In its magnetic order, a distortion strains the crystal by up to 0.6% and shifts atoms by up to 0.04 Å, which is averaged out in the structure that is given."]}, "run_times": {"this_property": ["Our DFT code, r²SCAN single point with Bader charges (16 atoms, 540 k-points, spin-polarised): 1.8 min on 16 vCPUs (AMD EPYC)."]}}